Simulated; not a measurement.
{"step": "CH3OH* → CH2OH* + H*", "covered_by": "CO*, 10 in the cell, or 9.8 a nm²", "face": "Ru(0001)", "about": "Part of a network of reactions for the thermal atomic layer deposition of Ru on itself. The slab was cut from the crystal at rev-vdW-DF2's lattice (a = 2.711, c = 4.276 Å), and is 6.4 Å thick, with its lowest 50% of atoms held. In rev-vdW-DF2's tests of this slab with Cl, CO and an adatom, a finer k-mesh than the energies' moved an energy of adsorption by up to 0.01 eV (0.5%), a wider cell (where the site was the same) by 0.01 eV (0.6%), and more held layers by 0.07 eV (3.3%), where the percentages are of those energies' mean size.", "method": "Plane-wave PAW DFT in our DFT code. rev-vdW-DF2 made the structures and vibrations, from starts that learned potentials proposed, and r²SCAN+rVV10, optB88-vdW and RPBE are single points on those structures. optB88-vdW is close kin to rev-vdW-DF2, so their agreement shows little. RPBE has no dispersion, so it binds large fragments too weakly, to the slab and to each other. A star marks what is adsorbed. Energies are electronic, with no zero-point energy unless they say so. PET-MAD ran with D3 dispersion. The slab is Ru64, with its lowest 32 atoms held, in a cell of 1.02 nm² by 22.5 Å, with a dipole correction. Its k-mesh is 2×2 shifted for structures and 3×3 shifted for energies, which are extrapolated from a Gaussian smearing of 0.2 eV. Each energy had a search for lower electronic states. rev-vdW-DF2's also tested for a magnet, and the other methods have spin only where it found one. In a bond or a structure the slab's atoms are marked (s) and the layer's (l), and z is from the slab's highest atom under the layer alone. Atoms count as bonded within 1.22 times the sum of their covalent radii plus 0.1 Å, and hollows of different stacking aren't told apart. Wavenumbers are with the slab held still, so by the reduced mass the stretch of a bond to one of its atoms is too low, by up to about half where that atom is much the lighter. The layer is held still too, so the stretch of a heavy atom's bond to one of its light atoms can be several times too low. The layer's copies are spectators, and whatever the equation names is added to them. Every structure has that same count, which stay whole on the slab but are arranged anew, and its energy is taken against the layer alone, as its own search arranged it, which needn't be the lowest way. What is added can squeeze the spectators into the rest of a small cell, which can cost more than on a wide face at this coverage. Only a metal atom that is added, bare or in a complex, may bond to spectators, and not if one of its ligands is their like. Any other bond to one counts as another species, and so as another step. Whether such a layer would form, or last at a process's temperature, isn't tested here. Each reactant and product is at its lowest found, in a cell of its own with the whole layer.", "the_layer_alone_in_rev-vdW-DF2": {"copies_by_their_bonds": {"C to 3 Ru": 7, "C to 1 Ru": 3}}, "search": "The learned potential PET-MAD began 18 scans and 40 guesses with the bonds half made, tried tops in 112 further arrangements of the spectators, and refined the lowest. DFT tried 3 of its lowest paths, and a lower one may exist. Moves between sites, of the spectators too, are taken to be faster than the step.", "known_errors": ["Against 15 barriers of small molecules on Ru, Rh, Ir and NiAl, derived from measurements (three are those of functionals that match molecular beams, one of them RPBE), the mean absolute error was 0.41 eV (46% of the mean size) in rev-vdW-DF2, 0.50 (55%) in r²SCAN+rVV10, 0.35 (39%) in optB88-vdW and 0.16 (18%) in RPBE. On average rev-vdW-DF2 put the 7 from the gas 0.56 eV (77%) too low, the 5 splittings on the surface 0.29 eV (31%) too low and the 3 recombinations 0.28 eV (22%) too high. In rev-vdW-DF2, 29 differences between them of over 0.2 eV (0.87 on average) were 58% off, and 86% had the right sign. So rev-vdW-DF2 missed our pass mark (0.2 eV and 25%, with differences under 50% off and 85% right in sign). RPBE met it. Trends between faces are barely tested. No measured case had a halogen, a precursor or a large ligand, or was on Mo or a silicide.", "That check is of clean faces. Among spectators only two values were checked, water's binding among O on Ru and CO's barrier to burning among O on Rh (with 0.44 of a layer, against the measured 0.5), and the mean absolute error was 0.18 eV (20% of the mean size) in rev-vdW-DF2, 0.33 (37%) in r²SCAN+rVV10, 0.18 (21%) in optB88-vdW and 0.27 (30%) in RPBE. These are too few for a pass.", "A lower arrangement may exist. A fragment that is no step's reactant has seldom had such a start.", "Of 161 random states and tops on covered faces, a search twice as long from another seed found one lower by over 0.1 eV for 29 (18%), by 1.12 eV at most, and only a higher one for 25. It found one for 1 of the 2 that had none.", "In 14 random cases with no spin in the narrower cells, VASP's r²SCAN+rVV10 gave the saddles' heights over their two ends within 0.008 eV of this program's on average (1.0% of their mean size), and 0.04 eV at worst."], "outcome": "The top is a saddle that was converged on DFT's forces, with a negative curvature along its mode. DFT relaxations from its two sides gave the structures before and after it. Those could stop at 0.05 eV/Å, so either may be a shelf and no true minimum.", "top_above_the_reactants_eV": {"covered": {"rev-vdW-DF2": 1.15, "r²SCAN+rVV10": 1.14, "optB88-vdW": 1.29, "RPBE": 1.38, "range": "0.24 eV, 19% of their mean size (0.15 eV without RPBE)"}, "clean": {"rev-vdW-DF2": 0.66, "r²SCAN+rVV10": 0.64, "optB88-vdW": 0.77, "RPBE": 0.88}}, "top_above_the_free_molecule_eV": {"covered": {"rev-vdW-DF2": 0.1, "r²SCAN+rVV10": -0.07, "optB88-vdW": 0.18, "RPBE": 1.46, "range": "1.53 eV, 338% of their mean size (0.25 eV without RPBE)", "signs": "differ"}, "clean": {"rev-vdW-DF2": -0.1, "r²SCAN+rVV10": -0.27, "optB88-vdW": -0.01, "RPBE": 0.76}}, "top_above_the_products_eV": {"covered": {"rev-vdW-DF2": 0.97, "r²SCAN+rVV10": 1.04, "optB88-vdW": 0.95, "RPBE": 0.83, "range": "0.21 eV, 22% of their mean size (0.09 eV without RPBE)"}, "clean": {"rev-vdW-DF2": 0.91, "r²SCAN+rVV10": 0.99, "optB88-vdW": 0.87, "RPBE": 0.81}}, "reaction_energy_eV": {"covered": {"rev-vdW-DF2": 0.18, "r²SCAN+rVV10": 0.1, "optB88-vdW": 0.34, "RPBE": 0.55, "range": "0.45 eV, 154% of their mean size (0.24 eV without RPBE)", "signs": "agree"}, "clean": {"rev-vdW-DF2": -0.25, "r²SCAN+rVV10": -0.35, "optB88-vdW": -0.1, "RPBE": 0.07}}, "rise_of_the_top_from_the_clean_face_eV": {"rev-vdW-DF2": 0.2, "r²SCAN+rVV10": 0.2, "optB88-vdW": 0.19, "RPBE": 0.71, "range": "0.52 eV, 160% of their mean size (0.01 eV without RPBE)", "signs": "agree"}, "rates": {"about": "By transition-state theory, at kT/h over the highest in free energy of the top and the two sides, with no tunnelling, diffusion or count of equivalent paths. Where two fragments meet, a constant is per site, and is to be multiplied by both coverages. The adsorbate's atoms vibrate harmonically on a rigid slab, with imaginary modes and those under 50 cm⁻¹ raised to that, which understates the entropy of what is loosely bound. They leave out the layer's own vibrations and the entropy of its arrangements.", "°C": [200, 300, 400], "forward": {"rev-vdW-DF2_zero_point_change_to_the_top_eV": -0.17, "rev-vdW-DF2_prefactor_over_the_top_at_300_°C_per_s": "2.8e+12", "log10_rate_constant_per_s": {"rev-vdW-DF2": [2.0, 3.8, 5.1], "r²SCAN+rVV10": [2.1, 3.9, 5.2], "optB88-vdW": [0.5, 2.6, 4.1], "RPBE": [-0.5, 1.8, 3.4], "range": [2.6, 2.1, 1.8], "range_without_RPBE": [1.6, 1.3, 1.1]}}, "backward": {"rev-vdW-DF2_zero_point_change_to_the_top_eV": 0.01, "rev-vdW-DF2_prefactor_over_the_top_at_300_°C_per_s": "1.8e+13", "log10_rate_constant_per_s": {"rev-vdW-DF2": [2.8, 4.6, 6.0], "r²SCAN+rVV10": [2.0, 4.0, 5.5], "optB88-vdW": [3.0, 4.8, 6.1], "RPBE": [4.2, 5.9, 7.0], "range": [2.2, 1.9, 1.5], "range_without_RPBE": [1.0, 0.8, 0.6]}}, "from_the_gas": {"about": "Of an ideal gas that is trapped at every collision, and then either leaves or takes this step, on 15 sites a nm². It assumes a free way to where the path begins, which may be a ready hole in the layer, so the real chance may be orders of magnitude lower.", "collisions_per_site_and_s_at_10_Pa": [14000.0, 13000.0, 12000.0], "log10_chance_per_collision_if_the_way_in_is_free": {"rev-vdW-DF2": [-5.0, -4.8, -4.7], "r²SCAN+rVV10": [-3.2, -3.4, -3.5], "optB88-vdW": [-5.8, -5.6, -5.3], "RPBE": [-19.5, -16.9, -14.9], "range": [16.3, 13.5, 11.4], "range_without_RPBE": [2.6, 2.2, 1.8]}}}, "in_rev-vdW-DF2": {"apart": {"CH3OH*": "O to 1 Ru", "CH2OH*": "C to 2 Ru; H to 1 Ru; O to 1 Ru", "H*": "H to 3 Ru"}, "along_the_path": {"before": {"eV_against_the_top_on_the_structures_mesh": -1.14, "parting_C1–H3_Å": 1.09, "bonded": "O to 1 Ru"}, "top": {"eV_against_the_top_on_the_structures_mesh": 0.0, "parting_C1–H3_Å": 1.53, "bonded": "C to 1 Ru; H to 1 Ru; O to 1 Ru"}, "after": {"eV_against_the_top_on_the_structures_mesh": -0.55, "parting_C1–H3_Å": 2.45, "bonded": "C to 2 Ru; H to 3 Ru; O to 1 Ru"}}, "at_the_top": {"bonds_to_the_slab_Å": {"C1–Ru(s)": [2.46], "H3–Ru(s)": [1.75], "O5–Ru(s)": [2.3]}, "own_bonds_Å": {"C1–H2": 1.1, "C1–H4": 1.09, "C1–O5": 1.43, "O5–H6": 0.99}, "bader_charge_e": 0.04, "bader_charges_e": {"C1": 0.31, "H2": 0.11, "H3": -0.07, "H4": 0.13, "O5": -1.04, "H6": 0.6}, "work_function_eV": {"the_layer_alone": 6.91, "with_it": 6.49}, "wavenumbers_cm-1": "879i 154 182 224 308 423 499 625 785 921 1110 1190 1303 1414 1585 3006 3098 3453", "to_the_nearest_spectators_Å": ["H4–O(l) 2.07", "H6–O(l) 2.20", "H2–O(l) 2.22"], "structure_Å": "C1 0.00 0.00 2.25; H2 0.82 -0.59 2.67; H3 1.02 0.35 1.16; H4 -0.19 0.89 2.85; O5 -1.13 -0.86 2.14; H6 -1.92 -0.39 2.51; Ru(s) -0.13 1.03 0.02; Ru(s) -1.47 -1.24 -0.10; O(l) -1.87 2.09 2.66; O(l) -4.04 0.19 2.68; O(l) 1.24 -2.78 2.58"}}, "doubts": ["The barrier to getting through the layer from the gas has no estimate here, and may be what limits this step."], "run_times": ["a search for a fragment's layers with the learned potential PET-MAD (104 atoms): 2,716 s on 16 vCPUs (AMD EPYC).", "anneals by molecular dynamics, and relaxations with a learned potential, and not DFT (84 atoms): 67 s on one shared H100.", "relaxations with a learned potential, and not DFT (84 atoms): 2 s on one shared H100.", "rev-vdW-DF2 relaxation of a slab in our DFT code, 4 runs (84 atoms): 60 to 220 s each on 16 vCPUs (AMD EPYC, Intel Xeon).", "rev-vdW-DF2 single point on a slab in our DFT code, with a search for lower electronic states, 3 runs (84 to 90 atoms): 22 to 351 s each on 16 vCPUs (AMD EPYC, Intel Xeon).", "a search for a fragment's poses with the learned potential PET-MAD (70 atoms): 134 s on 16 vCPUs (AMD EPYC).", "a search for a step's saddles with the learned potential PET-MAD, 2 runs (70 to 90 atoms): 579 to 1,754 s each on 16 vCPUs (AMD EPYC).", "a search for a fragment's poses among spectators with the learned potential PET-MAD (90 atoms): 327 s on 16 vCPUs (Intel Xeon).", "rev-vdW-DF2 search for a saddle and its ends in our DFT code, with the learned potential PET-MAD choosing the steps (90 atoms): 1,167 s on 16 vCPUs (AMD EPYC).", "r²SCAN+rVV10 single point on a slab in our DFT code, with a search for lower electronic states, 2 runs (84 to 90 atoms): 137 to 313 s each on 16 vCPUs (AMD EPYC, Intel Xeon).", "optB88-vdW single point on a slab in our DFT code, with a search for lower electronic states, 2 runs (84 to 90 atoms): 42 to 49 s each on 16 vCPUs (AMD EPYC).", "RPBE single point on a slab in our DFT code, with a search for lower electronic states, 2 runs (84 to 90 atoms): 32 to 82 s each on 16 vCPUs (AMD EPYC, Intel Xeon).", "rev-vdW-DF2 force constants of an adsorbate by finite differences in our DFT code (90 atoms): 753 s on 16 vCPUs (Intel Xeon)."]}